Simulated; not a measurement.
{"formula": "Sr2Rh4CuSn3", "space_group": "P-4m2", "property": "plasma frequency and Fermi velocity", "method": {"name": "r²SCAN", "program": "The DFT code and BoltzTraP2 26.3.1", "known_error": "In our tests on 28 metals, its plasma frequencies missed the measured ones by 13% in the median and were mostly too high, most of all in the magnets Fe and FeSn, at 1.7 and 2.6 times the measured."}, "notes": ["BoltzTraP2 interpolated the bands from 252 irreducible k-points. The sums over the Fermi surface are at 300 K, without spin–orbit coupling. The plasma frequency is Drude's, unscreened. All electrons are taken to have one mean free path λ, which isn't calculated. Correlations that make electrons heavier are left out."], "structure": {"cell": {"a": 4.437, "c": 10.742}, "sites": [["Sr", "2g", 0, 0.5, 0.2556], ["Rh", "1a", 0, 0, 0], ["Rh", "1b", 0.5, 0.5, 0], ["Rh", "2g", 0, 0.5, 0.6263], ["Cu", "1c", 0.5, 0.5, 0.5], ["Sn", "1d", 0, 0, 0.5], ["Sn", "2g", 0, 0.5, 0.8709]], "relaxed_in": "r²SCAN", "starting_structure": "a calculated one from the Alexandria database"}, "values": {"plasma_frequency_eV": 3.3, "rms_fermi_velocity_1e5_m_per_s": 4.66, "resistivity_times_mean_free_path_1e-16_ohm_m2": 21.6, "lowest_plasma_frequency_eV": 2.58, "highest_plasma_frequency_eV": 3.6, "resistivity_times_mean_free_path_along_best_axis_1e-16_ohm_m2": 18.3, "resistivity_times_mean_free_path_along_worst_axis_1e-16_ohm_m2": 33.7}, "ground_state": {"method": "r²SCAN", "program": "dft", "energy_above_hull_meV_per_atom": 23, "magnetic_order": "none"}, "notes_on_the_results": {"notes": ["The plasma frequency is 3.60 eV in the ab plane and 2.58 along c, with a root mean square of 3.30. On their own k-mesh, these sums have 0.41 states per eV and atom at the Fermi level.", "The resistivity times λ is 18.3 × 10⁻¹⁶ Ω m² in the ab plane and 33.7 along c, with a harmonic mean of 21.6."]}, "run_times": {"this_property": ["r²SCAN single point with band energies (10 atoms, 200 k-points, bands at 50 k-points): 34 s on 4 vCPUs (AMD EPYC).", "r²SCAN single point with band energies, 4 runs (10 atoms, 200 k-points): from 15 s (bands at 105 k-points) to 37 s (bands at 320 k-points) on 16 vCPUs (AMD EPYC), summing to 1.8 min.", "BoltzTraP2, band interpolation and Boltzmann transport, 3 runs (10 atoms, 9 bands): from 5 s (50 irreducible k-points) to 5 s (252 irreducible k-points) on 4 vCPUs (AMD EPYC), summing to 15 s.", "Together these used 32 vCPU-minutes."]}}